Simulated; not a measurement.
{"formula": "C2H7NaO4S2", "space_group": "Pna2_1", "property": "effective masses", "method": {"name": "r²SCAN+rVV10 without spin–orbit coupling or phonons, as the bare bands' conductivity masses, averaged over each edge's carriers at 300 K", "program": "The DFT code and BoltzTraP2 26.3.1", "known_error": "We have no test on bands as narrow as its holes', whose masses depend strongly on the functional, and whose real carriers often hop as small polarons, while in our tests the electrons' masses of 12 semiconductors were 8% off HSE06's."}, "notes": ["The layers lie in the bc plane.", "A carrier's mass is the harmonic mean over directions.", "The distance to the next band is the least at one k-point, among the states within 0.1 eV of the edge.", "Values are capped at 50 mₑ. A heavier mass is only rough, and the interpolation's noise can make it far too light.", "The remaining notes are on the crystal's structure and ground state.", "The gap in r²SCAN+rVV10 is typically 20 to 30% too narrow, by our tests."], "values": {"electron_mass_mₑ": 0.95, "electron_masses_by_direction_mₑ": {"along c": 0.63, "along b": 0.64, "along a": "over 50"}, "electron_mass_within_layers_mₑ": 0.64, "electron_density_of_states_mass_mₑ": 1.6, "effective_density_of_conduction_states_at_300_K_per_cm3": 5.3e+19, "conduction_bottom_at": "Γ", "distance_to_the_next_conduction_band_eV": 0.0, "hole_mass_mₑ": 5.5, "hole_masses_by_direction_mₑ": {"along c": 3.5, "along b": 4.1, "along a": "over 50"}, "hole_mass_within_layers_mₑ": 3.8, "hole_density_of_states_mass_mₑ": 5.9, "effective_density_of_valence_states_at_300_K_per_cm3": 3.6e+20, "valence_top_at": "Γ", "distance_to_the_next_valence_band_eV": 0.0}, "structure": {"cell": {"a": 23.352, "b": 4.898, "c": 6.035}, "sites": [["Na", "4a", 0.2353, 0.1773, 0], ["H", "4a", 0.0131, 0.9232, -0.007], ["H", "4a", 0.0791, 1.0012, 0.7186], ["H", "4a", 0.0845, 0.2277, 0.3367], ["H", "4a", 0.0804, 0.3285, 0.8399], ["H", "4a", 0.0948, 0.546, 0.4724], ["H", "4a", 0.1699, 0.7152, 0.8771], ["H", "4a", 0.1692, 0.7169, 0.1312], ["C", "4a", 0.0686, 0.2155, 0.6907], ["C", "4a", 0.0996, 0.3252, 0.4888], ["O", "4a", 0.164, 0.8344, 0.0035], ["O", "4a", 0.1825, 0.9664, 0.5026], ["O", "4a", 0.1958, 0.3957, 0.7019], ["O", "4a", 0.1983, 0.3933, 0.3015], ["S", "4a", 0.0088, 0.747, 0.1641], ["S", "4a", 0.1743, 0.261, 0.5]], "relaxed_in": "r²SCAN+rVV10", "starting_structure": "a measured one from the Crystallography Open Database"}, "ground_state": {"method": "r²SCAN+rVV10", "program": "dft", "energy_above_hull_meV_per_atom": 94, "magnetic_order": "none"}, "notes_on_the_results": {"notes": ["Electrons, whose edge lies at Γ: 0.63 mₑ along c, 0.64 along b and over 58 along a, with a harmonic mean of 0.95. Within the layers the mass runs from 0.63 mₑ along c to 0.64 along b, with a harmonic mean of 0.64. Their density-of-states mass, with all bands and valleys, is 1.64 mₑ. Two bands meet at the edge, to within 5 meV.", "Holes, whose edge lies at Γ: 3.49 mₑ along c, 4.07 along b and 110 along a, with a harmonic mean of 5.54. Within the layers the mass runs from 3.49 mₑ along c to 4.07 along b, with a harmonic mean of 3.76. Their density-of-states mass, with all bands and valleys, is 5.92 mₑ. At the edge's own wavevector, the next band lies 0.02 eV lower. Among the states within 0.1 eV of the edge, that vertical distance falls to zero."]}, "run_times": {"this_property": ["r²SCAN+rVV10 single point with band energies, 5 runs (64 atoms, 18 k-points): from 19 s (bands at 28 k-points) to 2.3 min (bands at 320 k-points) on 16 vCPUs (AMD EPYC), summing to 7.4 min.", "BoltzTraP2, band interpolation and Boltzmann transport (64 atoms, 8 bands, 300 irreducible k-points): 3 s on 4 vCPUs (Intel Xeon).", "Together these used 2.0 vCPU-hours."]}}